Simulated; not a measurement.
{"formula": "CoSn", "space_group": "P6_3/mmc", "property": "plasma frequency and Fermi velocity", "method": {"name": "r²SCAN", "program": "The DFT code and BoltzTraP2 26.3.1", "known_error": "In our tests on 28 metals, its plasma frequencies missed the measured ones by 13% in the median and were mostly too high, most of all in the magnets Fe and FeSn, at 1.7 and 2.6 times the measured."}, "notes": ["BoltzTraP2 interpolated the bands from 6240 irreducible k-points. The sums over the Fermi surface are at 300 K, without spin–orbit coupling, averaged over magnetic domains. The plasma frequency is Drude's, unscreened. All electrons are taken to have one mean free path λ, which isn't calculated. Correlations that make electrons heavier are left out.", "These are the figures of the magnetic order that is given, and can change much with that order.", "The remaining notes are on the crystal's structure and ground state.", "r²SCAN puts the magnetic metals Cr, Fe and Co too low in energy beside many of their compounds, so one that has been made can seem unstable, most of all where that element is among its competing phases. r²SCAN puts grey tin, the reference for Sn, about 0.1 eV per atom too far below white tin, the metal (against the real difference in Mehl et al., arXiv:2010.07168). So a metal's formation energy can be about 0.1 eV too high for each Sn atom, as our fit to measured intermetallics also finds, with a wide scatter. That changes its energy above the hull only where elemental Sn is a competing phase.", "r²SCAN can give a metal moments that are too large, or that the real one lacks, and can choose the wrong order."], "caution": "The crystal's structure or ground state is in some doubt; see the notes after the results.", "values": {"plasma_frequency_eV": 3.75, "rms_fermi_velocity_1e5_m_per_s": 4.35, "resistivity_times_mean_free_path_1e-16_ohm_m2": 17.0, "lowest_plasma_frequency_eV": 2.41, "highest_plasma_frequency_eV": 4.27, "resistivity_times_mean_free_path_along_best_axis_1e-16_ohm_m2": 13.8, "resistivity_times_mean_free_path_along_worst_axis_1e-16_ohm_m2": 30.9}, "structure": {"cell": {"a": 4.069, "c": 4.827}, "sites": [["Co", "2a", 0, 0, 0], ["Sn", "2c", "1/3", "2/3", 0.25]], "relaxed_in": "r²SCAN", "starting_structure": "a calculated one from the Alexandria database"}, "ground_state": {"method": "r²SCAN", "program": "dft", "energy_above_hull_meV_per_atom": 86, "magnetic_order": "antiferromagnetic", "kind_of_order_is_decided_in_this_method": false}, "notes_on_the_results": {"notes": ["The plasma frequency is 4.27 eV in the ab plane and 2.41 along c, with a root mean square of 3.75. On their own k-mesh, these sums have 0.49 states per eV and atom at the Fermi level.", "The resistivity times λ is 13.8 × 10⁻¹⁶ Ω m² in the ab plane and 30.9 along c, with a harmonic mean of 17.0.", "The remaining notes are on the crystal's structure and ground state.", "Another structure of this formula, one from the Materials Project in space group P6/mmm, lies 21 meV per atom below the crystal.", "The magnetic order is undecided, since the lowest states are too close to rank with confidence.", "In its magnetic order, a distortion shifts atoms by up to 0.03 Å, which is averaged out in the structure that is given."]}, "run_times": {"this_property": ["r²SCAN single point with band energies, 31 runs (16 atoms, 896 k-points, spin-polarised): from 50 s (bands at 60 k-points) to 2.5 min (bands at 320 k-points) on 16 vCPUs, summing to 50 min.", "BoltzTraP2, band interpolation and Boltzmann transport, 5 runs (16 atoms): from 4 s (20 bands, 60 irreducible k-points) to 45 s (22 bands, 2,268 irreducible k-points) on 4 vCPUs (AMD EPYC), summing to 73 s.", "BoltzTraP2, band interpolation and Boltzmann transport (16 atoms, 22 bands, 6,240 irreducible k-points): 2.4 min on 32 vCPUs (Intel Xeon).", "Together these used 15 vCPU-hours."]}}